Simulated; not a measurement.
{"formula": "Co2RuGa3", "space_group": "P4/mmm", "property": "vacancy", "of": {"defect": "Ga vacancy", "site": ["Ga", "2h", 0.5, 0.5, 0.1749], "ends_as": "Co on Ga's site beside a vacancy of Co", "charge": 0}, "method": {"name": "r²SCAN supercell, relaxed in a fixed cell", "program": "dft", "known_error": "In 25 pure metals the vacancy's energy was 0.3 eV from the measured one on average and up to 1.1 eV off; no alloy or metallic compound was checked, and of magnetic compounds only two oxides, whose O vacancies were 0.3 and 0.9 eV too high."}, "notes": ["It is in an antiferromagnetic supercell of 72 atoms that repeats every 10.4 Å.", "In the compound the chemical potential of Ga is at most its element's, and wherever it is lower, the vacancy costs less by as much.", "An element's sites are numbered in the order in which the structure lists them.", "The remaining notes are on the crystal's structure and ground state.", "r²SCAN puts the magnetic metals Cr, Fe and Co too low in energy beside many of their compounds, so one that has been made can seem unstable, most of all where that element is among its competing phases.", "r²SCAN can give a metal moments that are too large, or that the real one lacks, and can choose the wrong order."], "caution": "The crystal's structure or ground state is in some doubt; see the notes after the results.", "structure": {"cell": {"a": 2.935, "c": 8.608}, "sites": [["Co", "2g", 0, 0, 0.3404], ["Ru", "1a", 0, 0, 0], ["Ga", "1d", 0.5, 0.5, 0.5], ["Ga", "2h", 0.5, 0.5, 0.1749]], "relaxed_in": "r²SCAN", "starting_structure": "a calculated one from the Alexandria database"}, "values": {"formation_energy_with_its_atom_put_in_its_element_eV": 1.45, "the_same_with_no_atom_moved_eV": 2.84, "element_as": "α-Ga (space group Cmce)", "change_of_net_moment_muB": 3.0}, "ground_state": {"method": "r²SCAN", "program": "dft", "energy_above_hull_meV_per_atom": 51, "magnetic_order": "antiferromagnetic"}, "notes_on_the_results": {"notes": ["Of the sites that DFT relaxed, the cheapest is Ga2.", "Relaxing moves the nearest atoms: 4 Co by between 2.45 Å inwards and 0.02 Å outwards; 4 Ru by 0.01 Å inwards on average; 6 Ga by 0.04 Å inwards on average. One Co atom moves into the empty site and leaves its own, so the defect is an antisite beside a vacancy of Co. The distances that shorten by 0.4 Å or more, to under 3.6 Å, are 2 Co–Ru from 4.15 to 2.57 Å, 1 Co–Ru from 5.08 to 2.60 Å, 1 Co–Co from 2.97 to 2.48 Å, 1 Co–Co from 4.15 to 2.54 Å, 2 Co–Ga from 4.85 to 2.95 Å and 1 Co–Ga from 4.90 to 3.05 Å.", "A learned potential (PET-OMat) gave DFT its first guesses. It also pushed the atoms around this vacancy to look for other minima, and the lowest that it reached in that way led DFT to the form that counts. Such a search can miss a still lower one. Also relaxed: Ga1, 1.06 eV higher (its largest move is Ga's 0.10 Å); Ga2 from its first guess, 1.26 eV higher (its largest move is Ga's 0.09 Å). That comparison is only on the relaxation's coarser k-points. The calculation didn't finish for a second starting structure for Ga1, which might be lower.", "The remaining notes are on the crystal's structure and ground state.", "In its magnetic order, a distortion strains the crystal by up to 1.2%, which is averaged out in the structure that is given."]}, "run_times": {"this_property": ["The learned potential PET-OMat, relaxations of a supercell with a vacancy (71 atoms, 2 defect positions): 43 s on 16 vCPUs (AMD EPYC).", "r²SCAN relaxation in a fixed cell, 4 runs (3×3×3 k-mesh, spin-polarised): from 2.1 min (71 atoms, 3 steps) to 10 min (72 atoms, 4 steps) on 16 vCPUs, summing to 23 min.", "r²SCAN relaxation in a fixed cell, with its SCF unconverged, 2 runs (71 atoms, 3×3×3 k-mesh, spin-polarised): 68 min to 3.0 h each on 16 vCPUs (Intel Xeon).", "r²SCAN relaxation in a fixed cell, out of memory (71 atoms, 3×3×3 k-mesh, spin-polarised): 6 s on 32 vCPUs (Intel Xeon).", "r²SCAN single point, 3 runs (spin-polarised): from 57 s (12 atoms, 1,152 k-points) to 5.6 min (71 atoms, 3×3×3 k-mesh) on 16 vCPUs (Intel Xeon), summing to 9.2 min.", "r²SCAN single point (12 atoms, 162 k-points, spin-polarised): 61 s on 4 vCPUs (Intel Xeon).", "r²SCAN single point (71 atoms, 192 k-points, spin-polarised): 21 min on 32 vCPUs (Intel Xeon).", "Together these used 86 vCPU-hours.", "Its runs, timed or not, include those on the perfect crystal, but not any shared ones behind its element's energy."]}}